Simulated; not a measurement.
{"formula": "TbLuCu2O2Se2", "space_group": "P4mm", "property": "effective masses", "method": {"name": "r²SCAN without spin–orbit coupling or phonons, as the bare bands' conductivity masses, averaged over each edge's carriers at 300 K", "program": "Our DFT code and BoltzTraP2 26.3.1", "known_error": "We have no test with 4f electrons in the core, and in our tests against HSE06 with spin–orbit coupling, r²SCAN's mean masses were 8% off for the electrons of 12 semiconductors and 13% off for the holes of nine, which were mostly too light."}, "notes": ["A carrier's mass is the harmonic mean over directions.", "The distance to the next band is the least at one k-point, among the states within 0.1 eV of the edge.", "Real 4f levels, which are left out, can lie within the gap, and then take the place of a band edge.", "r²SCAN puts lutetium's filled 4f level too high, so it may form the valence top here or mix into it, where a real crystal's doesn't.", "The remaining notes are on the crystal's structure and ground state.", "Tb is calculated as trivalent, with its 4f electrons held in the core, so their moment and levels are left out. Its PAW file is pslibrary's, regenerated with an added f projector that was set by agreement with VASP.", "Tb's filled 4f level can really lie above the anions' bands, and narrow the gap greatly.", "r²SCAN puts Cu's and Ag's filled d levels too high, so such a compound's gap is typically 0.6 to 1.1 eV too narrow, and can close."], "structure": {"cell": {"a": 3.841, "c": 8.733}, "sites": [["Tb", "1a", 0, 0, 0], ["Lu", "1b", 0.5, 0.5, 0.2545], ["Cu", "2c", 0.5, 0, 0.6282], ["O", "2c", 0.5, 0, 0.1333], ["Se", "1a", 0, 0, 0.4456], ["Se", "1b", 0.5, 0.5, 0.8128]], "relaxed_in": "r²SCAN", "starting_structure": "a calculated one from the Open Quantum Materials Database"}, "values": {"electron_mass_mₑ": 0.26, "electron_masses_by_direction_mₑ": {"in the ab plane": 0.22, "along c": 0.39}, "electron_density_of_states_mass_mₑ": 0.25, "effective_density_of_conduction_states_at_300_K_per_cm3": 3.2e+18, "conduction_bottom_at": "Γ", "distance_to_the_next_conduction_band_eV": 0.68, "hole_mass_mₑ": 0.83, "hole_masses_by_direction_mₑ": {"in the ab plane": 0.61, "along c": 3.1}, "hole_density_of_states_mass_mₑ": 2.7, "effective_density_of_valence_states_at_300_K_per_cm3": 1.1e+20, "valence_top_at": "Γ", "distance_to_the_next_valence_band_eV": 0.0}, "ground_state": {"method": "r²SCAN", "program": "our DFT code", "energy_above_hull_meV_per_atom": 24, "magnetic_order_without_4f_moments": "none"}, "notes_on_the_results": {"notes": ["Two bands meet at the valence top, to within 5 meV."]}, "run_times": {"this_property": ["Our DFT code, r²SCAN single point with band energies, 3 runs (8 atoms, 72 k-points): from 15 s (bands at 1 k-point) to 43 s (bands at 133 k-points) on 4 vCPUs (Intel Xeon), summing to 75 s.", "Our DFT code, r²SCAN single point with band energies, 4 runs (8 atoms, 72 k-points): from 15 s to 24 s (both of those: bands at 320 k-points) on 16 vCPUs (Intel Xeon), summing to 76 s.", "BoltzTraP2, band interpolation and Boltzmann transport (8 atoms, 3 bands, 651 irreducible k-points): 25 s on 4 vCPUs (AMD EPYC).", "Together these used 27 vCPU-minutes."]}}